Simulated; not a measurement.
{"formula": "CuPdO3", "space_group": "P-1", "property": "magnetic ordering temperature, exchange couplings and magnons", "method": {"name": "r²SCAN+U (U = 3 eV on Cu) fit to collinear orders' energies, with a classical Monte Carlo", "program": "The DFT code and UppASD 6.0.2", "known_error": "Our tests had too few crystals with such spins to give its error."}, "notes": ["The couplings are from the energies of collinear orders, with the relaxed crystal held. 26 runs were made, in cells of up to 20 atoms. The k-meshes have 48 to 100 points.", "The magnons are from linear spin-wave theory without anisotropy.", "Without a U, this fit gave KCuF₃ five times its measured temperature, so with spins on Cu its temperatures may be far too high.", "The Curie–Weiss temperature is much rougher than an ordering temperature, and can have the wrong sign where couplings compete.", "A coupling's neighbours are the number of such pairs that an atom of its first site has, on average.", "With the same couplings, quantum spins S would have mean-field and Curie–Weiss temperatures (S + 1)/S times as large as these classical ones.", "With a U the couplings and magnons may still be too strong. Classical spins order too low, which can hide that in the temperature.", "The remaining notes are on the crystal's structure and ground state.", "In our tests on ten oxides and oxychlorides of divalent Cu, the gap in r²SCAN with a U missed measured ones by 0.4 eV on average, and was from 1.0 too narrow to 0.4 too wide.", "r²SCAN+U can choose the wrong magnetic order, or give one to a crystal that really has none.", "Where Cu is beyond divalent, the gap and the moments can be false: r²SCAN with a U gave both to LaCuO₃, whose films are paramagnetic metals (Wang et al., arXiv:2504.07369, 2025).", "With a U, an order of the d orbitals can distort a crystal far more than it really does."], "values": {"neel_temperature_K": 47, "mean_field_temperature_K": 91, "curie_weiss_temperature_K": -74, "model_keeps_the_order": true, "magnon_bandwidth_meV": 48, "fastest_magnon_speed_km_per_s": 22, "slowest_magnon_speed_km_per_s": 6.2, "mean_spins_with_what_they_induce_μB": {"Cu": 1.0}, "chief_couplings": [{"pair": "Cu–Cu", "distance_Å": 2.9, "neighbours": 1, "spins": "opposed", "J_meV": -0.4}, {"pair": "Cu–Cu", "distance_Å": 3.04, "neighbours": 1, "spins": "opposed", "J_meV": -12.8}, {"pair": "Cu–Cu", "distance_Å": 3.16, "neighbours": 1, "spins": "opposed", "J_meV": 0.24}, {"pair": "Cu–Cu", "distance_Å": 4.03, "neighbours": 1, "spins": "opposed", "J_meV": -3.3}, {"pair": "Cu–Cu", "distance_Å": 4.97, "neighbours": 2, "spins": "parallel", "J_meV": 0.19}, {"pair": "Cu–Cu", "distance_Å": 5.1, "neighbours": 2, "spins": "parallel", "J_meV": 0.16}, {"pair": "Cu–Cu", "distance_Å": 5.26, "neighbours": 2, "spins": "parallel", "J_meV": 0.34}, {"pair": "Cu–Cu", "distance_Å": 5.3, "neighbours": 2, "spins": "parallel", "J_meV": 0.05}, {"pair": "Cu–Cu", "distance_Å": 5.54, "neighbours": 2, "spins": "parallel", "J_meV": 0.28}, {"pair": "Cu–Cu", "distance_Å": 5.63, "neighbours": 1, "spins": "opposed", "J_meV": 0.26}, {"pair": "Cu–Cu", "distance_Å": 5.81, "neighbours": 1, "spins": "opposed", "J_meV": -0.17}, {"pair": "Cu–Cu", "distance_Å": 5.81, "neighbours": 2, "spins": "parallel", "J_meV": -0.06}, {"pair": "Cu–Cu", "distance_Å": 5.95, "neighbours": 1, "spins": "opposed", "J_meV": -5.1}, {"pair": "Cu–Cu", "distance_Å": 6.22, "neighbours": 1, "spins": "opposed", "J_meV": -0.1}, {"pair": "Cu–Cu", "distance_Å": 7.18, "neighbours": 2, "spins": "parallel", "J_meV": 0.12}]}, "structure": {"cell": {"a": 4.969, "b": 5.101, "c": 5.264, "alpha": 64.61, "beta": 89, "gamma": 63.52}, "sites": [["Cu", "2i", 0.1394, 0.2278, 0.432], ["Pd", "2i", 0.3384, 0.8157, 0.0231], ["O", "2i", 0.0509, 0.0022, 0.2531], ["O", "2i", 0.2731, 0.2743, 0.7642], ["O", "2i", 0.429, 0.3435, 0.2377]], "relaxed_in": "r²SCAN+U (U = 3 eV on Cu)", "starting_structure": "a calculated one from the Open Quantum Materials Database"}, "ground_state": {"method": "r²SCAN+U", "program": "dft", "energy_above_hull_meV_per_atom": 25, "magnetic_order": "antiferromagnetic"}, "notes_on_the_results": {"notes": ["They are fitted to E = −Σ J e·e over pairs of unit vectors, so a positive J favours parallel spins. There are 15 couplings, out to 7.2 Å, which take in those of longer bonds. The fit has no separate term for 8 bonds within that reach, the shortest at 5.87 Å, so their couplings are either missing or taken in by others. The fit misses the energies by 0.03 meV per spin, where those energies span 22 meV per spin.", "All of one atom's couplings add up to: Cu +23.5 meV. In such a sum each counts as positive where it favours this order. In the model, parallel spins lie 21 meV per spin above this order, with the structure held.", "In the model this order is stable against every small turn, so no spiral, canting or other order lies lower.", "The remaining notes are on the crystal's structure and ground state.", "The crystal's relaxation began in space group R-3 with 10 atoms in the primitive cell, and didn't keep that symmetry.", "The crystal lies 25 meV per atom above another structure of this formula, one from Alexandria in space group Cmmm."]}, "run_times": {"this_property": ["r²SCAN+U single point, 2 runs (10 atoms, 100 k-points, spin-polarised): 17 to 26 s each on 4 vCPUs.", "r²SCAN+U single point, 24 runs (20 atoms, spin-polarised): from 7 s (48 k-points) to 32 s (60 k-points) on 16 vCPUs, summing to 5.9 min.", "UppASD, classical Heisenberg Monte Carlo temperature scan with the model's ground state and spin waves (2 spins and 22 couplings per cell, supercells of some thousands of spins): 20 s on 16 vCPUs (AMD EPYC).", "Together these used 1.7 vCPU-hours."]}}